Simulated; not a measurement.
{"formula": "La2YTe3", "space_group": "Immm", "property": "orbital make-up of the electronic states", "method": {"name": "r²SCAN+rVV10, with Löwdin's projections of the states", "program": "our DFT code", "known_error": "In our tests on 61 crystals, our DFT code and VASP agreed within 0.05 eV on a centre and 1 point on a share nine times in ten, but another choice of orbitals often changes a share by 10 to 60% of itself, and typically moves a centre by 0.1 eV, or by 0.3 for an early metal's d and 0.7 for a metal's p."}, "notes": ["Our DFT code projects the states on free atoms' orbitals, made orthogonal by Löwdin's method, and our own script averages over energy, so counts and shares are approximate.", "A shell's centre is the mean energy of the middle 80% of its filled states, over all its element's atoms, and its marks are the means around their 10% and 90% points. Its count includes its share of the bonds, so a formally empty shell has one too.", "Energies are from the Fermi level, and states are counted down to −12 eV, or −17 for La 5d, Y 4d, Te 5s and Te 5p. A shell may have gaps between its marks, so its centre is a mean and needn't be a level. Weight in a distant band can pull a mark far out, and the centre too.", "Densities of states are of both spins, and are converged to about 5%, except beside narrow peaks and in dips. Those at the Fermi level are averaged over about 0.1 eV, so beside a steep edge they take in its tail.", "The rest of the states lies in shells that aren't named, such as most elements' outer s, or in no orbital, as between the atoms. Most metals' empty p shells aren't projected on, so their neighbours' counts and shares take in part of that weight.", "The d shells of La and Y are wide enough to take in part of the neighbours' states, so their weight in the filled states and at the Fermi level can be too high.", "The f shell of La is empty in the free atom, so its count is mixed in from other states, and its weight in the filled states and at the Fermi level depends much on the projection.", "These states are calculated without spin–orbit coupling, which would split Te 5p."], "caution": "The crystal's structure or ground state is in some doubt; see the notes after the results.", "structure": {"cell": {"a": 4.46, "b": 6.366, "c": 13.567}, "sites": [["La", "4i", 0, 0, 0.3284], ["Y", "2a", 0, 0, 0], ["Te", "2d", 0.5, 0, 0.5], ["Te", "4j", 0.5, 0, 0.1563]], "relaxed_in": "r²SCAN+rVV10", "starting_structure": "a calculated one from the Alexandria database"}, "values": {"filled_shells": {"La 5d": {"electrons_per_atom": 2.3, "centre_eV": null, "lower_mark_eV": null, "upper_mark_eV": -0.2}, "La 4f": {"electrons_per_atom": 0.2, "centre_eV": -1.96, "lower_mark_eV": -4.3, "upper_mark_eV": -0.1}, "Y 4d": {"electrons_per_atom": 2.1, "centre_eV": null, "lower_mark_eV": null, "upper_mark_eV": -0.3}, "Te 5s": {"electrons_per_atom": 1.6, "centre_eV": -12.47, "lower_mark_eV": -12.8, "upper_mark_eV": -12.2}, "Te 5p": {"electrons_per_atom": 4.4, "centre_eV": -4.21, "lower_mark_eV": -5.3, "upper_mark_eV": -3.4}}, "states_at_the_fermi_level_per_eV_per_atom": 0.65, "mean_states_per_eV_per_atom_in_ranges_from_the_fermi_level": {"−1.5 to 0 eV": 0.33, "−0.3 to 0 eV": 0.57, "0 to 0.3 eV": 0.73, "0 to 1.5 eV": 1.98}, "shares_at_the_fermi_level_percent": {"La 5d": 52, "Y 4d": 22, "La 4f": 12, "Te 5p": 6, "Te 5s": 1, "the rest": 7}, "states_at_the_fermi_level_per_eV_per_atom_of_its_element": {"La 5d": 1.0, "La 4f": 0.24, "Y 4d": 0.86, "Te 5s": 0.007, "Te 5p": 0.075}}, "ground_state": {"method": "r²SCAN+rVV10", "program": "our DFT code", "energy_above_hull_meV_per_atom": 19, "magnetic_order": "none"}, "notes_on_the_results": {"notes": ["Part of La 5d lies far down, among the s bands, which pull its lower mark down to −8.7 eV, and can pull its centre too, which comes out at −3.07 eV, so neither is given as a value.", "Part of Y 4d lies far down, among the s bands, which pull its lower mark down to −8.6 eV, and can pull its centre too, which comes out at −3.21 eV, so neither is given as a value.", "Within 1.5 eV of the Fermi level the density of states, per eV and atom and averaged over about 0.1 eV, is highest (8.16) at the upper end of that range. Within 1.5 eV of the Fermi level it is lowest (0.089) at the lower end of that range.", "The remaining notes are on the crystal's structure and ground state.", "Another structure of this formula, one from Alexandria in space group Fddd, lies 8 meV per atom below the crystal."]}, "run_times": {"this_property": ["Our DFT code, r²SCAN+rVV10 single point with density of states (6 atoms, 9×9×9 k-mesh, 16×16×16 k-mesh for the density of states): 41 s on 16 vCPUs (AMD EPYC)."]}}